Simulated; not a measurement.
{"formula": "Li6U2ZrN6", "space_group": "P-31m", "property": "orbital make-up of the electronic states", "method": {"name": "r²SCAN, with Löwdin's projections of the states", "program": "our DFT code", "known_error": "In our tests on 61 crystals, our DFT code and VASP agreed within 0.05 eV on a centre and 1 point on a share nine times in ten, but another choice of orbitals often changes a share by 10 to 60% of itself, and typically moves a centre by 0.1 eV, or by 0.3 for an early metal's d and 0.7 for a metal's p."}, "notes": ["Our DFT code projects the states on free atoms' orbitals, made orthogonal by Löwdin's method, and our own script averages over energy, so counts and shares are approximate.", "A shell's centre is the mean energy of the middle 80% of its filled states, over all its element's atoms, and its marks are the means around their 10% and 90% points. Its count includes its share of the bonds, so a formally empty shell has one too.", "What a shell has below the lowest energy that is counted, as in the 2s bands of N, O and F, is left out, so its count can be short.", "Energies are from the Fermi level, and states are counted down to −12 eV. A shell may have gaps between its marks, so its centre is a mean and needn't be a level. Weight in a distant band can pull a mark far out, and the centre too.", "In reality the 5f states of U are much changed by spin–orbit coupling and by correlation, which are left out, so their figures are only a rough guide.", "Densities of states are of both spins, and are converged to about 5%, except beside narrow peaks and in dips. Those at the Fermi level are averaged over about 0.1 eV, so beside a steep edge they take in its tail.", "The rest of the states lies in shells that aren't named, such as most elements' outer s, or in no orbital, as between the atoms. Most metals' empty p shells aren't projected on, so their neighbours' counts and shares take in part of that weight.", "The d shell of U is wide enough to take in part of the neighbours' states, so its weight in the filled states and at the Fermi level can be too high.", "The remaining notes are on the crystal's structure and ground state.", "A partly filled 5f shell has several states in r²SCAN, and a calculation can end in one that is up to 0.1 eV per atom above the lowest, with another gap and another ranking of the magnetic orders. In our tests, r²SCAN's volumes for metals with moments on uranium ran from 4% too small to 7% too large. In our tests against measurement, r²SCAN bound U₂N₃ too strongly, by 0.12 to 0.15 eV per atom, though it had UN's formation energy right.", "DFT can miss strong correlation in the 5f bands of uranium, so the real states at the Fermi level may be quite different.", "r²SCAN can give a metal moments that are too large, or that the real one lacks, and can choose the wrong order."], "caution": "The crystal's structure or ground state is in some doubt; see the notes after the results.", "structure": {"cell": {"a": 5.955, "c": 5.457}, "sites": [["Li", "6k", 0.327, 0, 0.3917], ["U", "2c", "1/3", "2/3", 0], ["Zr", "1a", 0, 0, 0], ["N", "6k", 0.3267, 0, 0.7748]], "relaxed_in": "r²SCAN", "starting_structure": "a calculated one, made by putting other elements into a structure from the Materials Project or the Crystallography Open Database and relaxing it with the learned potential PET-OMat"}, "values": {"filled_shells": {"U 6d": {"electrons_per_atom": 1.9, "centre_eV": -4.74, "lower_mark_eV": -5.9, "upper_mark_eV": -2.7}, "U 5f": {"electrons_per_atom": 2.8, "centre_eV": -1.73, "lower_mark_eV": -4.3, "upper_mark_eV": -0.2}, "Zr 4d": {"electrons_per_atom": 2.2, "centre_eV": -4.45, "lower_mark_eV": -5.6, "upper_mark_eV": -1.9}, "N 2p": {"electrons_per_atom": 4.2, "centre_eV": -4.14, "lower_mark_eV": -5.5, "upper_mark_eV": -3.0}}, "states_at_the_fermi_level_per_eV_per_atom": 0.38, "mean_states_per_eV_per_atom_in_ranges_from_the_fermi_level": {"−1.5 to 0 eV": 0.18, "−0.3 to 0 eV": 0.27, "0 to 0.3 eV": 0.43, "0 to 1.5 eV": 0.75}, "shares_at_the_fermi_level_percent": {"U 5f": 78, "Zr 4d": 10, "U 6d": 5, "N 2p": 4, "the rest": 3}, "states_at_the_fermi_level_per_eV_per_atom_of_its_element": {"U 6d": 0.14, "U 5f": 2.22, "Zr 4d": 0.56, "N 2p": 0.037}}, "ground_state": {"method": "r²SCAN", "program": "our DFT code", "energy_above_hull_meV_per_atom": 33, "magnetic_order": "antiferromagnetic"}, "notes_on_the_results": {"notes": ["Within 1.5 eV of the Fermi level the density of states, per eV and atom and averaged over about 0.1 eV, is highest (1.59) at +1.30 eV. Unaveraged, it is under 0.002, as in a gap or a very light band, from about −2.29 to −1.24 eV.", "The remaining notes are on the crystal's structure and ground state.", "The ground state's moments on uranium are the spins alone, without the orbital moments that spin–orbit coupling brings. The real moments on uranium, and their order, may be quite different, and in many such metals they vanish."]}, "run_times": {"this_property": ["Our DFT code, r²SCAN single point with density of states (30 atoms, 196 k-points, 1,014-point k-mesh for the density of states, spin-polarised): 62 s on 16 vCPUs (Intel Xeon)."]}}